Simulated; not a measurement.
{"formula": "LaGe2", "space_group": "Cmmm", "property": "plasma frequency and Fermi velocity", "method": {"name": "r²SCAN", "program": "The DFT code and BoltzTraP2 26.3.1", "known_error": "In our tests on 28 metals, its plasma frequencies missed the measured ones by 13% in the median and were mostly too high, most of all in the magnets Fe and FeSn, at 1.7 and 2.6 times the measured."}, "notes": ["BoltzTraP2 interpolated the bands from 475 irreducible k-points. The sums over the Fermi surface are at 300 K, without spin–orbit coupling. The plasma frequency is Drude's, unscreened. All electrons are taken to have one mean free path λ, which isn't calculated. Correlations that make electrons heavier are left out."], "values": {"plasma_frequency_eV": 5.16, "rms_fermi_velocity_1e5_m_per_s": 6.73, "resistivity_times_mean_free_path_1e-16_ohm_m2": 13.7, "lowest_plasma_frequency_eV": 3.68, "highest_plasma_frequency_eV": 6.82, "resistivity_times_mean_free_path_along_best_axis_1e-16_ohm_m2": 8.76, "resistivity_times_mean_free_path_along_worst_axis_1e-16_ohm_m2": 21.4}, "structure": {"cell": {"a": 4.091, "b": 8.198, "c": 4.332}, "sites": [["La", "2a", 0, 0, 0], ["Ge", "4j", 0, 0.3387, 0.5]], "relaxed_in": "r²SCAN", "starting_structure": "a calculated one from the Alexandria database"}, "ground_state": {"method": "r²SCAN", "program": "dft", "energy_above_hull_meV_per_atom": 51, "magnetic_order": "none"}, "notes_on_the_results": {"notes": ["The plasma frequency is 6.82 eV along b, 4.45 along a and 3.68 along c, with a root mean square of 5.16. On their own k-mesh, these sums have 0.55 states per eV and atom at the Fermi level.", "The resistivity times λ is 8.76 × 10⁻¹⁶ Ω m² along b, 17.4 along a and 21.4 along c, with a harmonic mean of 13.7.", "The remaining notes are on the crystal's structure and ground state.", "Another structure of this formula, one from the Materials Project in space group I4_1/amd, lies 32 meV per atom below the crystal."]}, "run_times": {"this_property": ["r²SCAN single point with band energies, 3 runs (3 atoms, 640 k-points): from 7 s (bands at 207 k-points) to 10 s (bands at 320 k-points) on 4 vCPUs (AMD EPYC), summing to 24 s.", "BoltzTraP2, band interpolation and Boltzmann transport, 2 runs (3 atoms, 4 bands): 10 s (475 irreducible k-points) and 12 s (207 irreducible k-points) on 4 vCPUs (AMD EPYC).", "Together these used 3.1 vCPU-minutes."]}}